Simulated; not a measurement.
{"formula": "Ce2NiGa10", "space_group": "I4/mmm", "property": "surface energy and work function", "of": {"face": "(0 0 1)", "termination": "half a plane of Ga, with Ga at 1.39 Å and Ce at 2.80 Å beneath it as cut"}, "method": {"name": "r²SCAN on a slab", "program": "dft", "known_error": "In our r²SCAN tests on four faces of Fe and Ni, work functions were 0.25 to 1.0 eV too low, and Fe's mean surface energy matched measurement; other magnets' are untested."}, "notes": ["The slab was started in the crystal's magnetic order, and no other was tried at the face.", "Its f electrons can settle in other orbitals than the crystal's, which isn't checked directly. In our tests that moved a metal's surface energy by about 0.1 J/m², and made an oxide's far too high.", "The surface stress is rough: in our test on one face of a metal, it went from 0.8 to 1.9 N/m with the mesh and the thickness.", "The moments are sizes, for each element's outermost atoms, however deep those lie. Each is within a sphere whose radius is about 0.4 of its atom's shortest bond, so a change in that bond at the face changes the value by that alone.", "The cut leaves half of one plane on each side, and a face that ends in a whole plane can have very different values.", "The cut breaks 32.2 Ga–Ga (2.57 to 3.05 Å) and 21.5 Ce–Ga (3.52 to 3.56 Å) bonds per nm², for the two new faces together.", "The slab is bare and stoichiometric. A learned potential (PET-OMat) chose its cut and starting positions, from which r²SCAN relaxed it, with its middle held. A reconstruction may have been missed, and no other thickness was tried.", "The remaining notes are on the crystal's structure and ground state.", "r²SCAN leaves the 4f electron of trivalent Ce at the Fermi level, which can make an insulator a metal. A partly filled 4f shell has several states in r²SCAN, and a calculation can end in one that is up to 0.1 eV per atom above the lowest.", "r²SCAN can give a metal moments that are too large, or that the real one lacks, and can choose the wrong order."], "caution": "Some of these results are doubtful; see the notes after them.", "structure": {"cell": {"a": 4.317, "c": 25.992}, "sites": [["Ce", "4e", 0, 0, 0.1423], ["Ni", "2a", 0, 0, 0], ["Ga", "4d", 0, 0.5, 0.25], ["Ga", "4e", 0, 0, 0.3035], ["Ga", "4e", 0, 0, 0.3963], ["Ga", "8g", 0, 0.5, 0.0487]], "relaxed_in": "r²SCAN", "starting_structure": "a calculated one from the Materials Project", "slab": {"atoms": 26, "thickness_A": 13.0, "surface_cell": {"a": 4.3, "b": 8.67, "gamma": 90.0}}}, "values": {"surface_energy_J_per_m2": 1.13, "work_function_eV": 4.2, "tensile_surface_stress_averaged_over_directions_N_per_m": 2.0, "outer_atoms_move_out_from_slab_middle_A": {"Ga": -0.79}, "moment_within_spheres_of_topmost_atoms_μB": {"Ce": 0.9}, "their_moment_within_spheres_in_the_crystal_μB": {"Ce": 1.01}}, "ground_state": {"method": "r²SCAN", "program": "dft", "energy_above_hull_meV_per_atom": 0, "magnetic_order": "antiferromagnetic", "kind_of_order_is_decided_in_this_method": false}, "notes_on_the_results": {"notes": ["Relaxing moves Ga atoms by up to 1.6 Å, so the values are of a face that has rearranged, and may no longer end as it was cut.", "The remaining notes are on the crystal's structure and ground state.", "The magnetic order is undecided, since the lowest states are too close to rank with confidence.", "A distortion to a lower symmetry strains the crystal by up to 0.5% and shifts atoms by up to 0.02 Å, which is averaged out in the structure that is given."]}, "run_times": {"this_property": ["The learned potential PET-OMat, first guess at the structure, which DFT may not use (26 atoms): 7 s on 4 vCPUs (AMD EPYC).", "The learned potential PET-OMat, screening and relaxations of candidate slabs, 4 runs: from 49 s (at most 96 atoms, 1 face) to 5.3 min (at most 105 atoms, 3 faces) on 16 vCPUs, summing to 11 min.", "r²SCAN relaxation in a fixed cell, 4 runs (spin-polarised, cell with vacuum): from 2.5 min (26 atoms, 45 k-points, 4 steps) to 43 min (52 atoms, 27 k-points, 5 steps) on 16 vCPUs (Intel Xeon), summing to 64 min.", "r²SCAN single point, 2 runs (52 atoms, spin-polarised, cell with vacuum): 21 min (39 k-points) and 31 min (65 k-points) on 32 vCPUs (Intel Xeon).", "r²SCAN single point, 2 runs (26 atoms, spin-polarised): 27 s (468 k-points) and 31 s (520 k-points) on one H100 GPU.", "r²SCAN single point, 2 runs (26 atoms, spin-polarised): 3.1 min (91 k-points, cell with vacuum) and 8.2 min (455 k-points) on 16 vCPUs (Intel Xeon).", "Together these used 51 vCPU-hours and 58 s of an H100.", "These runs were for 3 cuts of its faces together."]}}